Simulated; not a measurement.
{"formula": "NpGa4", "space_group": "Imma", "property": "orbital make-up of the electronic states", "method": {"name": "r²SCAN, with Löwdin's projections of the states", "program": "our DFT code", "known_error": "In our tests on 61 crystals, our DFT code and VASP agreed within 0.05 eV on a centre and 1 point on a share nine times in ten, but another choice of orbitals often changes a share by 10 to 60% of itself, and typically moves a centre by 0.1 eV, or by 0.3 for an early metal's d and 0.7 for a metal's p."}, "notes": ["Our DFT code projects the states on free atoms' orbitals, made orthogonal by Löwdin's method, and our own script averages over energy, so counts and shares are approximate.", "A shell's centre is the mean energy of the middle 80% of its filled states, over all its element's atoms, and its marks are the means around their 10% and 90% points. Its count includes its share of the bonds, so a formally empty shell has one too.", "Energies are from the Fermi level, and states are counted down to −12 eV, or −17 for Np 6d, Ga 4s and Ga 4p. A shell may have gaps between its marks, so its centre is a mean and needn't be a level. Weight in a distant band can pull a mark far out, and the centre too.", "In reality the 5f states of Np are much changed by spin–orbit coupling and by correlation, which are left out, so their figures are only a rough guide.", "Densities of states are of both spins, and are converged to about 5%, except beside narrow peaks and in dips. Those at the Fermi level are averaged over about 0.1 eV, so beside a steep edge they take in its tail.", "The rest of the states lies in shells that aren't named, such as most elements' outer s, or in no orbital, as between the atoms. Most metals' empty p shells aren't projected on, so their neighbours' counts and shares take in part of that weight.", "The d shell of Np is wide enough to take in part of the neighbours' states, so its weight in the filled states and at the Fermi level can be too high.", "The remaining notes are on the crystal's structure and ground state.", "A partly filled 5f shell has several states in r²SCAN, and a calculation can end in one that is up to 0.1 eV per atom above the lowest, with another gap and another ranking of the magnetic orders. In our tests, r²SCAN's volumes for metals with moments on uranium, plutonium or americium ran from 6% too small to 15% too large.", "The ground state's moments on neptunium are the spins alone, without the orbital moments that spin–orbit coupling brings. The real moments on neptunium, and their order, may be quite different, and in many such metals they vanish.", "DFT can miss strong correlation in the 5f bands of neptunium, so the real states at the Fermi level may be quite different.", "r²SCAN can give a metal moments that are too large, or that the real one lacks, and can choose the wrong order."], "caution": "The crystal's structure or ground state is in some doubt; see the notes after the results.", "values": {"filled_shells": {"Np 6d": {"electrons_per_atom": 2.8, "centre_eV": -2.95, "lower_mark_eV": -7.2, "upper_mark_eV": -0.7}, "Np 5f": {"electrons_per_atom": 4.1, "centre_eV": -1.09, "lower_mark_eV": -1.8, "upper_mark_eV": -0.6}, "Ga 4s": {"electrons_per_atom": 1.0, "centre_eV": -6.07, "lower_mark_eV": -9.9, "upper_mark_eV": -2.2}, "Ga 4p": {"electrons_per_atom": 1.8, "centre_eV": -3.54, "lower_mark_eV": -8.6, "upper_mark_eV": -0.8}}, "states_at_the_fermi_level_per_eV_per_atom": 0.28, "mean_states_per_eV_per_atom_in_ranges_from_the_fermi_level": {"−1.5 to 0 eV": 0.84, "−0.3 to 0 eV": 0.34, "0 to 0.3 eV": 0.34, "0 to 1.5 eV": 0.75}, "shares_at_the_fermi_level_percent": {"Ga 4p": 39, "Np 5f": 28, "Np 6d": 19, "Ga 4s": 11, "the rest": 3}, "states_at_the_fermi_level_per_eV_per_atom_of_its_element": {"Np 6d": 0.26, "Np 5f": 0.39, "Ga 4s": 0.04, "Ga 4p": 0.14}}, "structure": {"cell": {"a": 4.346, "b": 6.338, "c": 13.749}, "sites": [["Np", "4e", 0, 0.25, 0.3877], ["Ga", "4a", 0, 0, 0], ["Ga", "4e", 0, 0.25, 0.6084], ["Ga", "8h", 0, 0.0382, 0.8021]], "relaxed_in": "r²SCAN", "starting_structure": "a calculated one from the Materials Project"}, "ground_state": {"method": "r²SCAN", "program": "our DFT code", "energy_above_hull_meV_per_atom": 6, "magnetic_order": "antiferromagnetic"}, "notes_on_the_results": {"notes": ["Within 1.5 eV of the Fermi level the density of states, per eV and atom and averaged over about 0.1 eV, is highest (1.77) at −1.00 eV. It stays above half of that from −1.58 to −0.78 eV, which reaches beyond those 1.5 eV. Within 1.5 eV of the Fermi level it is lowest (0.28) at the Fermi level.", "The remaining notes are on the crystal's structure and ground state.", "In its magnetic order, a distortion shifts atoms by up to 0.01 Å, which is averaged out in the structure that is given."]}, "run_times": {"this_property": ["Our DFT code, r²SCAN single point with density of states (20 atoms, 150 k-points, 990-point k-mesh for the density of states, spin-polarised): 3.5 min on 16 vCPUs (AMD EPYC)."]}}